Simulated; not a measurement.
{"formula": "Cs3LaI6", "space_group": "P4_2/m", "property": "dielectric response", "method": {"name": "r²SCAN perturbation theory for the field, and r²SCAN+rVV10 finite displacements for the vibrations, at 0 K", "program": "dft", "known_error": "In our tests against measurements, in r²SCAN, electronic permittivities of main-group and closed-shell compounds were typically 4% too high (65 crystals), and static ones under 20 were 4% off (85, mostly measured at room temperature)."}, "notes": ["The indices and the reflectance, at normal incidence, hold well below the gap and above the vibrations, and the polarisability is by Clausius and Mossotti's relation. A single permittivity is a mean over directions, and the single index and the reflectance follow from the mean electronic permittivity. The principal indices are listed lowest first, and the birefringence is their spread.", "Tensors have x along a and y in the plane of a and b, and a Born tensor is that of the atom at its site's listed position, with a row for each direction of the field. An element's sites are numbered in the structure's order.", "The listed frequencies are harmonic, at Γ and transverse, with each degenerate set given once. Stability away from Γ wasn't calculated.", "The values leave out spin–orbit coupling.", "The remaining notes are on the crystal's structure and ground state.", "The gap of a halide in r²SCAN+rVV10 is typically 25 to 35% too narrow, by our tests.", "With spin–orbit coupling a gap in r²SCAN+rVV10 is usually too narrow, so it needn't be nearer the real one than the gap without."], "caution": "Some of these results are doubtful; see the notes after them.", "values": {"static_permittivity": 8.04, "electronic_permittivity": 3.4, "ionic_permittivity": 4.64, "refractive_index": 1.84, "principal_refractive_indices": [1.837, 1.847, 1.847], "birefringence": 0.009, "reflectance_below_the_gap": 0.088, "electronic_polarisability_Å3_per_formula_unit": 51.0, "static_permittivity_tensor": [[6.6, 0, 0], [0, 6.6, 0], [0, 0, 10.9]], "electronic_permittivity_tensor": [[3.41, 0, 0], [0, 3.41, 0], [0, 0, 3.38]], "born_charges_e": [{"site": "Cs1", "mean": 1.37, "tensor": [[1.45, -0.11, 0], [0.05, 1.45, 0], [0, 0, 1.22]]}, {"site": "Cs2", "mean": 1.31, "tensor": [[1.37, -0.09, 0], [-0.09, 1.25, 0], [0, 0, 1.3]]}, {"site": "La", "mean": 3.62, "tensor": [[3.66, -0.06, 0], [-0.12, 3.59, 0], [0, 0, 3.6]]}, {"site": "I1", "mean": -1.26, "tensor": [[-2.01, -0.31, 0], [-0.38, -0.94, 0], [0, 0, -0.84]]}, {"site": "I2", "mean": -1.27, "tensor": [[-0.83, 0.13, -0.06], [0.14, -1.54, 0.49], [-0.05, 0.55, -1.43]]}], "infrared_active_frequencies_cm-1": [22, 25, 37, 37, 45, 47, 50, 55, 57, 59, 62, 66, 76, 133, 136, 145], "permittivity_that_each_adds": [1.71, 0.04, 0.12, 0.24, 0.06, 0.07, 0.43, 0.27, 0.03, 0.05, 0.22, 0.5, 0.02, 0.29, 0.51, 0.07], "other_optical_frequencies_cm-1": [17, 22, 24, 30, 31, 34, 39, 40, 43, 44, 44, 47, 52, 54, 57, 62, 64, 67, 69, 78, 96, 101, 101, 116, 118, 139], "highest_polar_longitudinal_frequency_cm-1": 156}, "structure": {"cell": {"a": 10.542, "c": 8.645}, "sites": [["Cs", "2a", 0, 0, 0], ["Cs", "4j", 0.4062, 0.2314, 0], ["La", "2c", 0, 0.5, 0], ["I", "4j", 0.2891, 0.5748, 0], ["I", "8k", 0.0675, 0.2965, 0.2557]], "relaxed_in": "r²SCAN+rVV10", "starting_structure": "a calculated one from the Materials Project"}, "ground_state": {"method": "r²SCAN+rVV10", "program": "dft", "energy_above_hull_meV_per_atom": 0, "magnetic_order": "none"}, "notes_on_the_results": {"notes": ["Of the 4.64 that the ions add to the mean permittivity, 1.71 comes from the vibration at 22 cm⁻¹ (kinetic energy 67% I and 33% Cs), 0.51 from that at 136 cm⁻¹ (63% La and 36% I) and 0.50 from that at 66 cm⁻¹ (53% Cs and 43% I). The polar vibrations' mean frequency, weighted by what each adds and taken over inverse squares, is 32 cm⁻¹.", "The lowest optical vibration's kinetic energy is 78% I and 22% Cs, and the highest one's 64% La and 35% I.", "The lowest frequency is too near zero to tell whether the crystal would distort, since for such a vibration a real one under 20 cm⁻¹ can't be told from an imaginary one.", "The structure's symmetry forbids piezoelectricity.", "The remaining notes are on the crystal's structure and ground state.", "The ground state's band edges weren't searched for again with spin–orbit coupling, so its gap with that may be too wide."]}, "run_times": {"this_property": ["r²SCAN+rVV10 finite-difference Γ-point phonons with their ground state (20 atoms, 3×3×3 k-mesh): 4.3 min on 16 vCPUs (AMD EPYC).", "r²SCAN DFPT permittivity and Born charges with their ground state (20 atoms, 3×3×3 k-mesh, further k-points of its own for the field's response): 52 s on 16 vCPUs (AMD EPYC).", "Together these used 83 vCPU-minutes."]}}